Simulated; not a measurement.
{"formula": "K5Te3", "space_group": "I4/m", "property": "orbital make-up of the electronic states", "method": {"name": "r²SCAN+rVV10, with Löwdin's projections of the states", "program": "our DFT code", "known_error": "In our tests on 61 crystals, our DFT code and VASP agreed within 0.05 eV on a centre and 1 point on a share nine times in ten, but another choice of orbitals often changes a share by 10 to 60% of itself, and typically moves a centre by 0.1 eV, or by 0.3 for an early metal's d and 0.7 for a metal's p."}, "notes": ["Our DFT code projects the states on free atoms' orbitals, made orthogonal by Löwdin's method, and our own script averages over energy, so counts and shares are approximate.", "A shell's centre is the mean energy of the middle 80% of its filled states, over all its element's atoms, and its marks are the means around their 10% and 90% points. Its count includes its share of the bonds, so a formally empty shell has one too.", "Energies are from the valence-band top, and states are counted down to −17 eV. A shell may have gaps between its marks, so its centre is a mean and needn't be a level. Weight in a distant band can pull a mark far out, and the centre too.", "The shares of the highest filled and the lowest empty state are means over any states that are degenerate with them. Those within 0.3 eV can differ, since a flatter band nearby can outweigh that state.", "The rest of the states lies in shells that aren't named, such as most elements' outer s, or in no orbital, as between the atoms. Most metals' empty p shells aren't projected on, so their neighbours' counts and shares take in part of that weight.", "These states are calculated without spin–orbit coupling, which would split Te 5p."], "caution": "The crystal's structure or ground state is in some doubt; see the notes after the results.", "values": {"filled_shells": {"K 3p": {"electrons_per_atom": 6.0, "centre_eV": -13.85, "lower_mark_eV": -14.0, "upper_mark_eV": -13.7}, "Te 5s": {"electrons_per_atom": 1.8, "centre_eV": -9.28, "lower_mark_eV": -11.3, "upper_mark_eV": -8.9}, "Te 5p": {"electrons_per_atom": 5.2, "centre_eV": -0.82, "lower_mark_eV": -2.6, "upper_mark_eV": -0.2}}, "shares_within_0.3_eV_of_the_valence_band_top_percent": {"Te 5p": 96, "the rest": 4}, "shares_within_0.3_eV_of_the_conduction_band_bottom_percent": {"Te 5p": 85, "Te 5s": 10, "the rest": 5}, "shares_of_the_highest_filled_state_percent": {"Te 5p": 97, "the rest": 3}, "shares_of_the_lowest_empty_state_percent": {"Te 5p": 85, "Te 5s": 10, "the rest": 5}}, "structure": {"cell": {"a": 13.618, "c": 6.384}, "sites": [["K", "4d", 0, 0.5, 0.25], ["K", "8h", 0.088, 0.2191, 0], ["K", "8h", 0.2749, 0.4094, 0], ["Te", "4e", 0, 0, 0.2797], ["Te", "8h", 0.1558, 0.6561, 0]], "relaxed_in": "r²SCAN+rVV10", "starting_structure": "a measured one from the Crystallography Open Database"}, "ground_state": {"method": "r²SCAN+rVV10", "program": "our DFT code", "energy_above_hull_meV_per_atom": 0, "magnetic_order": "none"}, "notes_on_the_results": {"notes": ["The highest energy at which K 3p holds most of the states is −13.53 eV, and the next band begins 1.90 eV above that.", "The remaining notes are on the crystal's structure and ground state.", "In r²SCAN+rVV10, a gap as narrow as this crystal's is often half the real one, or less."]}, "run_times": {"this_property": ["Our DFT code, r²SCAN+rVV10 single point with density of states (16 atoms, 5×5×5 k-mesh, 10×10×10 k-mesh for the density of states): 63 s on 16 vCPUs (AMD EPYC)."]}}